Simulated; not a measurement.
{"formula": "Pm2Br5", "space_group": "P2_1/m", "property": "refractive index and optical absorption", "method": {"name": "r²SCAN+rVV10 by independent particles, moved to HSE06's gap, without excitons, local fields, phonons or spin–orbit coupling", "program": "our DFT code", "known_error": "We have no test on magnets or with 4f electrons held in the core, and in our tests on 54 other crystals with direct gaps over 1.2 eV, it missed the refractive index measured below the gap by 3% on average."}, "notes": ["In a magnet one shift for all transitions is crude, and those within an ion's own shell, which colour many such crystals, are missing. The 4f electrons of Pm are held in the core, so every transition from or to them is missing, and the real crystal can absorb light below these onsets.", "The onsets share the error of HSE06's gap. We have no test on such magnets, and in our tests on 44 magnetic insulators of 3d metals HSE06 missed the measured gap by 0.7 eV on average.", "The remaining notes are on the crystal's structure and ground state.", "Pm is calculated as trivalent, with its 4f electrons held in the core, so their moment and levels are left out. Its PAW file is pslibrary's, regenerated with an added f projector that was set by agreement with VASP.", "Going by its neighbours Nd and Sm, Pm is probably divalent in salts such as its diiodide, but is held trivalent here. This crystal's salt-forming anions can't take three electrons from each Pm, so it may really hold Pm²⁺, with another gap, volume and energy, or lie above a mixture that does.", "r²SCAN+rVV10 can choose the wrong magnetic order, or give one to a crystal that really has none."], "caution": "The crystal's structure or ground state is in some doubt; see the notes after the results.", "structure": {"cell": {"a": 7.821, "b": 4.089, "c": 13.214, "beta": 90.51}, "sites": [["Pm", "2e", 0.0785, 0.25, 0.341], ["Pm", "2e", 0.583, 0.25, 0.8407], ["Br", "2e", 0.147, 0.25, 0.1189], ["Br", "2e", 0.1634, 0.25, 0.7265], ["Br", "2e", 0.4548, 0.25, 0.3209], ["Br", "2e", 0.648, 0.25, 0.0711], ["Br", "2e", 0.8078, 0.25, 0.5099]], "relaxed_in": "r²SCAN+rVV10", "starting_structure": "a guess, made by putting other elements into another crystal's structure, and relaxing or resizing it with learned potentials"}, "values": {"refractive_index_at_long_wavelengths": 2.34, "electronic_permittivity": 5.47, "refractive_index_at_589_nm": 2.18, "refractive_index_at_589_nm_by_polarisation": {"nearly perpendicular to the bc plane": 1.94, "along b": 2.45, "at 5° from c": 2.2}, "birefringence_at_long_wavelengths": 0.321, "birefringence_at_589_nm": 0.512, "abbe_number": null, "onset_of_direct_absorption_at_1_per_μm_eV": 1.1, "onset_above_band_gap_eV": 0.18, "onset_of_direct_absorption_at_10_per_μm_eV": 1.89, "direct_absorption_at_589_nm_per_μm": 14, "efficiency_of_an_ideal_solar_cell_0.5_μm_thick_by_direct_absorption_percent": 23.7}, "ground_state": {"method": "r²SCAN+rVV10", "program": "our DFT code", "energy_above_hull_meV_per_atom": 0, "magnetic_order_without_4f_moments": "antiferromagnetic", "kind_of_order_is_decided_in_this_method": false}, "notes_on_the_results": {"notes": ["Every transition is moved up by 0.33 eV, which makes the least direct gap 1.09 eV, as in HSE06. The band gap in HSE06 is 0.92 eV, and without phonons nothing is absorbed between the two.", "The transition across r²SCAN+rVV10's least direct gap is weak: its Kane energy 2|p|²/m is 0.12 eV, as a mean over polarisations. That is summed over the 2 transitions within about 0.03 eV of the lowest. The first transition at that point whose mean Kane energy is 1 eV or more lies 1.52 eV higher.", "The polarisations' onsets lie close together: their spread, from where one reaches 1 per μm to where all do, is 0.06 eV.", "Up to 8 eV, the mean ε₂, smoothed by 0.1 eV, has peaks of 1.2 at 1.2 eV, 2.9 at 2.0 eV, 3.1 at 2.7 eV and 8.7 at 7.3 eV.", "Light of 589 nm lies above the direct gap, so the index there is the real part of a complex one, which we haven't tested and which can change fast with the wavelength. The mean index doesn't rise from 656 nm to 486, where it is 2.62 and 2.17, so it has no Abbe number.", "Sunlight (AM1.5G) offers 52.1 mA/cm² above the band gap of 0.92 eV, of which a film 500 nm thick on a mirror, with no reflection at its front, absorbs 41.1 by direct transitions. With only the radiative loss of a perfect absorber with that gap, a film's efficiency would be 23.7%.", "The remaining notes are on the crystal's structure and ground state.", "The magnetic order is undecided, since the lowest states are too close to rank with confidence.", "The gap depends on the order: in r²SCAN+rVV10 and on the same k-points, another state, with a net moment of 1.0 μB per formula unit, has a gap that is 0.23 eV narrower."]}, "run_times": {"this_property": ["Our DFT code, HSE06 single point with band energies (28 atoms, 10 k-points, bands at 8 k-points, spin-polarised): 21 min on 32 vCPUs (Intel Xeon).", "Our DFT code, r²SCAN+rVV10 single point with independent-particle optics (28 atoms, 48 k-points, 302 bands, k·p interpolation between the k-points, spin-polarised): 2.1 min on 16 vCPUs (AMD EPYC).", "Our DFT code, r²SCAN+rVV10 single point with independent-particle optics (28 atoms, 48 k-points, 1 k-point for the optics, 84 empty bands, spin-polarised): 41 s on 16 vCPUs (AMD EPYC).", "Together these used 12 vCPU-hours."]}}